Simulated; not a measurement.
{"formula": "GaAl7N8", "space_group": "Cm", "property": "a dopant's or impurity's charge states, levels and formation energy", "of": {"defect": "H on N's site", "site": ["N", "4b", 0.1471, 0.2548, 0.1709]}, "series": ["Guests on N's site in GaAl7N8 (Cm)", "H on N's site in different crystals"], "results": {"r²SCAN": {"method": {"name": "r²SCAN supercell at one k-point, searched from several starting structures in PBEsol, corrected for its size, and set against HSE06's band edges, with the energies of the states that are stable or nearly so from a larger supercell of 128 atoms", "program": "VASP 6.6.1 for the supercells and the alignment of the band edges, and our DFT code for the host's permittivities, gap in HSE06 and competing phases, with our own scripts for the search, the relaxations and the size correction", "known_error": "As it's run here, against 16 measured levels of s and p elements on a site (12 in Si or Ge), this method was 0.09 eV off on average, or 7% of the gap (34% at worst), where guessing mid-gap is 31% off. That passed our mark. It gave no value for 2 more. The tests of the method as it's run here weren't blind: the calculation, and our rules for which values count, were refined after results on those cases had been seen, though nothing was fitted to them. Formation energies were checked only for 8 interstitial 3d metals in Si, and were 0.43 eV (16%) from measured ones on average, and mostly too low.", "formation_energies": "They are VASP's, all lowered by 0.20 eV, which is our DFT code's difference from it on single points at a charge of +2, each with its own elements. That is because VASP's PAW files here are lighter."}, "values": {"host_band_gap_in_HSE06_eV": 5.23, "stable_charges": [2, 0, -1, -2], "further_charges_may_be_stable": true, "transition_levels": [{"charges": "+2/0", "above_valence_band_eV": 2.94, "below_conduction_band_eV": 2.29}, {"charges": "0/-1", "above_valence_band_eV": 4.47, "below_conduction_band_eV": 0.76}, {"charges": "-1/-2", "above_valence_band_eV": 5.19, "below_conduction_band_eV": 0.04}], "formation_energy_with_fermi_level_at_valence_band_top_eV": {"+2": -0.95, "+1": 2.05, "0": 4.94, "-1": 9.41, "-2": 14.6, "-3": 20.24}, "formation_energy_with_fermi_level_in_mid_gap_eV": 4.28, "growth_for_these_energies": {"favours_the_defect": "most", "chemical_potentials_from_elements_at_0_K_eV": {"H": -0.71, "N": -1.3}, "in_equilibrium_with": ["elemental Ga", "H₂ gas at 1000 K and 1 bar", "solid GaN from the Materials Project"]}, "unpaired_electrons": {"+2": 0, "0": 0, "-1": 1, "-2": null}}, "bader_charges": {"method": "Bader's partition of r²SCAN's density in our DFT code, on VASP's structures and spins, in units of e. They are usually much smaller than formal charges.", "by_the_cell's_charge": {"+2": {"guest": -0.78, "atom_that_it_replaces": -2.29, "nearest_neighbours": [{"element": "Ga", "count": 1, "mean_charge": 1.58, "in_the_perfect_crystal": 1.65}, {"element": "Al", "count": 3, "mean_charge": 2.46, "in_the_perfect_crystal": 2.5}]}, "0": {"guest": -0.93, "atom_that_it_replaces": -2.29, "nearest_neighbours": [{"element": "Al", "count": 2, "mean_charge": 2.46, "in_the_perfect_crystal": 2.5}]}, "−1": {"guest": -1.17, "atom_that_it_replaces": -2.29, "nearest_neighbours": [{"element": "Al", "count": 3, "mean_charge": 2.3, "in_the_perfect_crystal": 2.5}]}, "−2": {"guest": -1.02, "atom_that_it_replaces": -2.29, "nearest_neighbours": [{"element": "Al", "count": 3, "mean_charge": 2.05, "in_the_perfect_crystal": 2.5}]}}}, "second_code": {"method": "Our DFT code repeated the stable states in r²SCAN as single points on VASP's structures and spins, with its own PAW files and its own energies of the elements. It then searched each for a lower electronic state, with the spin free and the atoms held. The structures, the band edges, any change in a larger supercell and any hydrogen-like estimate are taken from the first calculation, so those aren't checked.", "levels_above_valence_band": {"(+2/0)": {"VASP_eV": 2.94, "dft_eV": 2.98, "difference_as_percent_of_the_gap": 0.7}, "(0/−1)": {"VASP_eV": 4.47, "dft_eV": 4.48, "difference_as_percent_of_the_gap": 0.1}, "(−1/−2)": {"VASP_eV": 5.19, "dft_eV": 5.18, "difference_as_percent_of_the_gap": -0.1}}, "formation_energy_from_the_elements_in_mid_gap": {"VASP_eV": 5.07, "dft_eV": 4.87, "difference_as_percent": -4.0}, "search_by_charge": {"+2": "It found no state more than 0.05 eV lower.", "0": "It found no state more than 0.05 eV lower.", "−1": "It found no state more than 0.05 eV lower.", "−2": "It found no state more than 0.05 eV lower."}}, "g0w0": {"method": "Our DFT code ran G₀W₀ from r²SCAN, without spin–orbit coupling, on the host's own cell, with a k-mesh of 3×3×3, and on the defect's closed shells, with the supercell's 64 sites and one k-point. A closed shell's quasiparticle gives the level with the atoms held, and our own code corrects that for the cell's size, taking its charge as a point. VASP's energy of the relaxation that follows is added where an electron leaves, and subtracted where one arrives. A level that takes several electrons at once is the mean of its steps. These levels weren't converged in the cell's size or checked against measurements, and a d or f level can depend strongly on the functional from which G₀W₀ starts.", "host's_gap_eV": 5.96, "levels": {"(+2/0)": {"r²SCAN's_level_as_percent_of_HSE06's_gap": 56, "G₀W₀'s_level_above_its_valence_band_eV": 3.22, "as_percent_of_its_gap": 54, "steps": [{"from_charge": 2, "to_charge": 1, "G₀W₀'s_level_with_the_atoms_held_eV": 4.67, "r²SCAN's_relaxation_energy_eV": 1.23, "change_in_a_larger_supercell_eV": -0.05}, {"from_charge": 0, "to_charge": 1, "G₀W₀'s_level_with_the_atoms_held_eV": 1.99, "r²SCAN's_relaxation_energy_eV": 1.07, "change_in_a_larger_supercell_eV": -0.01}]}, "(0/−1)": {"r²SCAN's_level_as_percent_of_HSE06's_gap": 85, "G₀W₀'s_level_above_its_valence_band_eV": 4.91, "as_percent_of_its_gap": 82, "steps": [{"from_charge": 0, "to_charge": -1, "G₀W₀'s_level_with_the_atoms_held_eV": 5.84, "r²SCAN's_relaxation_energy_eV": 0.9, "change_in_a_larger_supercell_eV": -0.04}]}, "(−1/−2)": {"r²SCAN's_level_as_percent_of_HSE06's_gap": 99, "G₀W₀'s_level_above_its_valence_band_eV": 5.43, "as_percent_of_its_gap": 91, "steps": [{"from_charge": -2, "to_charge": -1, "G₀W₀'s_level_with_the_atoms_held_eV": 4.64, "r²SCAN's_relaxation_energy_eV": 0.72, "change_in_a_larger_supercell_eV": 0.07}]}}}}, "HSE06": {"method": {"name": "HSE06 supercell at one k-point, with the atoms relaxed from where r²SCAN left them after a search in PBEsol, and corrected for its size, with r²SCAN's changes of energy in a larger supercell of 128 atoms", "program": "Our DFT code, after the semilocal runs in VASP 6.6.1, with our own scripts for the search, the relaxations and the size correction", "known_error": "As it's run here, against 18 measured levels of s and p elements on a site (13 in Si or Ge), this method was 0.08 eV off on average, or 9% of the gap (36% at worst), and mostly too high, where guessing mid-gap is 32% off. That passed our mark. The tests of the method as it's run here weren't blind: the calculation, and our rules for which values count, were refined after results on those cases had been seen, though nothing was fitted to them."}, "values": {"host_band_gap_eV": 5.23, "stable_charges": [2, 0, -1, -2], "transition_levels": [{"charges": "+2/0", "above_valence_band_eV": 2.92, "below_conduction_band_eV": 2.31}, {"charges": "0/-1", "above_valence_band_eV": 4.48, "below_conduction_band_eV": 0.75}, {"charges": "-1/-2", "above_valence_band_eV": 5.04, "below_conduction_band_eV": 0.19}]}}, "DD-RSH-CAM": {"method": {"name": "DD-RSH-CAM supercell at one k-point, with the atoms relaxed from where r²SCAN left them after a search in PBEsol, and corrected for its size, with r²SCAN's changes of energy in a larger supercell of 128 atoms", "program": "Our DFT code, after the semilocal runs in VASP 6.6.1, with our own scripts for the search, the relaxations and the size correction", "known_error": "As it's run here, against 16 measured levels of s and p elements on a site (13 in Si or Ge), this method was 0.10 eV off on average, or 10% of the gap (42% at worst), and mostly too high, where guessing mid-gap is 31% off. That passed our mark. It gave no value for 2 more. The tests of the method as it's run here weren't blind: the calculation, and our rules for which values count, were refined after results on those cases had been seen, though nothing was fitted to them."}, "values": {"host_band_gap_eV": 5.99, "stable_charges": [2, 0, -1, -2], "transition_levels": [{"charges": "+2/0", "above_valence_band_eV": 3.55, "below_conduction_band_eV": 2.44}, {"charges": "0/-1", "above_valence_band_eV": 5.11, "below_conduction_band_eV": 0.88}, {"charges": "-1/-2", "above_valence_band_eV": 5.66, "below_conduction_band_eV": 0.33}]}}}, "formation_energy_from_the_elements_in_mid_gap": {"about": "The guest comes from its element at 0 K, and any atom that it replaces returns to its own, so no compound limits their chemical potentials. The Fermi level is in the middle of HSE06's gap, and each method has its own lowest charge there. The elements have r²SCAN's structures and magnetic orders in each method, but for weak moments and moves worth under 0.05 eV, and any change that r²SCAN found in a larger supercell is added in each. Unless it's noted otherwise, the r²SCAN and rev-vdW-DF2 values are VASP's, shifted by our DFT code's difference from it on single points in r²SCAN. The HSE06 value comes from the same code and supercells as its levels, with no dispersion forces. The rev-vdW-DF2 value comes from single points in VASP on r²SCAN's structures and spins, at each charge within 0.5 eV of the lowest in r²SCAN. HSE06's and rev-vdW-DF2's formation energies haven't been checked against measurements. The shift of VASP's values is 0.20 eV downwards.", "r²SCAN": {"program": "VASP, shifted towards our DFT code", "charge": 2, "energy_eV": 4.87}, "HSE06": {"program": "our DFT code", "charge": 2, "energy_eV": 4.79, "by_charge_with_fermi_level_at_valence_band_top_eV": {"+2": -0.44, "0": 5.39, "−1": 9.87, "−2": 14.9}}, "rev-vdW-DF2": {"program": "VASP, shifted towards our DFT code", "charge": 2, "energy_eV": 4.78}, "agreement": {"on_the_sign": "they agree", "spread_eV": 0.09, "spread_as_percent_of_the_mean_size": 2}}, "explaining_quantities": {"about": "These are for the first supercell, and the charges that came out stable, except those whose energy is only an estimate. Each functional relaxes from the last one's structure, and stops once it's predicted to gain under 8 meV more (16 in r²SCAN, after its first step), so distances may be a few hundredths of an Å off its own minimum, or still the last one's. One k-point can split bonds that should be equal, by as much as 6% for a soft centre in a narrow gap, and so a splitting of that size doesn't show a real distortion. A guest's move off its site may be false too. Orbitals are Kohn–Sham ones at the supercell's one k-point, which misses the band edges, and count from that functional's own valence-band top with no correction for the cell's charge, so they aren't transition levels. The nearest atoms needn't all be bonded.", "host_band_edges_on_r²SCAN's_structure_with_the_mean_potentials_aligned": {"r²SCAN": {"valence_band_top_eV": 0.0, "conduction_band_bottom_eV": 4.48}, "HSE06": {"valence_band_top_eV": -0.63, "conduction_band_bottom_eV": 4.59}}, "host_static_permittivity_in_r²SCAN_principal_values": [8.0, 8.0, 9.3], "r²SCAN": {"moments_and_shares": "within VASP's atomic spheres", "nearest_atoms_of_the_replaced_atom_Å": {"Al": [1.88, 1.88, 1.89], "Ga": [1.94]}, "by_charge": {"+2": {"nearest_atoms_Å": {"Ga": [2.02], "Al": [2.05, 2.08, 2.41]}, "guest_off_its_site_Å": 0.13, "largest_move_of_a_host_atom_Å": 0.39, "the_cell's_moment_μB": 0, "highest_filled_orbital": {"eV": -0.25, "percent_on_the_guest": 0}, "lowest_empty_orbital": {"eV": 4.02, "percent_on_the_guest": 2}}, "0": {"nearest_atoms_Å": {"Al": [1.66, 1.77, 2.28], "N": [2.34]}, "guest_off_its_site_Å": 1.11, "largest_move_of_a_host_atom_Å": 0.25, "the_cell's_moment_μB": 0, "highest_filled_orbital": {"eV": 1.77, "percent_on_the_guest": 11}, "lowest_empty_orbital": {"eV": 4.41, "percent_on_the_guest": 1}}, "-1": {"nearest_atoms_Å": {"Al": [1.71, 1.84, 1.92], "N": [2.36]}, "guest_off_its_site_Å": 1.13, "largest_move_of_a_host_atom_Å": 0.2, "the_cell's_moment_μB": 1, "moment_on_the_guest_μB": 0.0, "highest_filled_orbital": {"eV": 3.13, "percent_on_the_guest": 1}, "lowest_empty_orbital": {"eV": 4.48, "percent_on_the_guest": 1}}, "-2": {"is_settled": false, "nearest_atoms_Å": {"Al": [1.73, 1.82, 1.85], "N": [2.37]}, "guest_off_its_site_Å": 1.14, "largest_move_of_a_host_atom_Å": 0.3, "the_cell's_moment_μB": 0, "highest_filled_orbital": {"eV": 3.35, "percent_on_the_guest": 1}, "lowest_empty_orbital": {"eV": 4.63, "percent_on_the_guest": 1}}}}, "HSE06": {"moments_and_shares": "Hirshfeld's and Voronoi's, in our DFT code", "nearest_atoms_of_the_replaced_atom_Å": {"Al": [1.88, 1.88, 1.9], "Ga": [1.93]}, "by_charge": {"+2": {"nearest_atoms_Å": {"Ga": [2.04], "Al": [2.04, 2.06, 2.4]}, "guest_off_its_site_Å": 0.11, "largest_move_of_a_host_atom_Å": 0.4, "the_cell's_moment_μB": 0, "highest_filled_orbital": {"eV": -0.25, "percent_on_the_guest": 0}, "lowest_empty_orbital": {"eV": 4.83, "percent_on_the_guest": 22}}, "0": {"nearest_atoms_Å": {"Al": [1.67, 1.77, 2.3], "N": [2.33]}, "guest_off_its_site_Å": 1.13, "largest_move_of_a_host_atom_Å": 0.26, "the_cell's_moment_μB": 0, "highest_filled_orbital": {"eV": 1.96, "percent_on_the_guest": 15}, "lowest_empty_orbital": {"eV": 5.13, "percent_on_the_guest": 10}}, "-1": {"nearest_atoms_Å": {"Al": [1.72, 1.86, 1.95], "N": [2.33]}, "guest_off_its_site_Å": 1.19, "largest_move_of_a_host_atom_Å": 0.2, "the_cell's_moment_μB": 1, "moment_on_the_guest_μB": 0.04, "highest_filled_orbital": {"eV": 3.53, "percent_on_the_guest": 10}, "lowest_empty_orbital": {"eV": 5.13, "percent_on_the_guest": 8}}, "-2": {"nearest_atoms_Å": {"Al": [1.75, 1.84, 1.87], "N": [2.35]}, "guest_off_its_site_Å": 1.2, "largest_move_of_a_host_atom_Å": 0.28, "the_cell's_moment_μB": 0, "highest_filled_orbital": {"eV": 3.65, "percent_on_the_guest": 8}, "lowest_empty_orbital": {"eV": 5.4, "percent_on_the_guest": 7}}}}, "DD-RSH-CAM": {"moments_and_shares": "Hirshfeld's and Voronoi's, in our DFT code", "nearest_atoms_of_the_replaced_atom_Å": {"Al": [1.88, 1.88, 1.89], "Ga": [1.93]}, "by_charge": {"+2": {"nearest_atoms_Å": {"Ga": [2.05], "Al": [2.05, 2.07, 2.44]}, "guest_off_its_site_Å": 0.13, "largest_move_of_a_host_atom_Å": 0.42, "the_cell's_moment_μB": 0, "highest_filled_orbital": {"eV": -0.27, "percent_on_the_guest": 0}, "lowest_empty_orbital": {"eV": 5.84, "percent_on_the_guest": 23}}, "0": {"nearest_atoms_Å": {"Al": [1.66, 1.77, 2.33], "N": [2.34]}, "guest_off_its_site_Å": 1.12, "largest_move_of_a_host_atom_Å": 0.27, "the_cell's_moment_μB": 0, "highest_filled_orbital": {"eV": 2.21, "percent_on_the_guest": 15}, "lowest_empty_orbital": {"eV": 6.06, "percent_on_the_guest": 10}}, "-1": {"nearest_atoms_Å": {"Al": [1.71, 1.87, 1.96], "N": [2.35]}, "guest_off_its_site_Å": 1.17, "largest_move_of_a_host_atom_Å": 0.18, "the_cell's_moment_μB": 1, "moment_on_the_guest_μB": 0.04, "highest_filled_orbital": {"eV": 3.77, "percent_on_the_guest": 11}, "lowest_empty_orbital": {"eV": 6.06, "percent_on_the_guest": 8}}, "-2": {"nearest_atoms_Å": {"Al": [1.73, 1.85, 1.88], "N": [2.36]}, "guest_off_its_site_Å": 1.19, "largest_move_of_a_host_atom_Å": 0.27, "the_cell's_moment_μB": 0, "highest_filled_orbital": {"eV": 3.88, "percent_on_the_guest": 8}, "lowest_empty_orbital": {"eV": 6.27, "percent_on_the_guest": 7}}}}}, "structure": {"host": {"relaxed_in": "r²SCAN", "relaxed_by": "our DFT code", "cell": {"a": 10.019, "b": 6.231, "c": 7.364, "beta": 132.87}, "sites": [["Ga", "2a", 0, 0, 0], ["Al", "2a", 0.0854, 0, 0.6667], ["Al", "2a", 0.5012, 0, 0.0005], ["Al", "2a", 0.5827, 0, 0.666], ["Al", "4b", 0.2511, 0.2502, 0.5008], ["Al", "4b", 0.3348, 0.2494, 0.1681], ["N", "2a", 0.3109, 0, 0.0007], ["N", "2a", 0.3929, 0, 0.6667], ["N", "2a", 0.8052, 0, 1], ["N", "2a", 0.8928, 0, 0.6602], ["N", "4b", 0.0613, 0.2506, 0.5008], ["N", "4b", 0.1471, 0.2548, 0.1709]], "starting_structure": "an ordered model of a disordered alloy, made by putting other elements into a structure from the Materials Project or the Crystallography Open Database and relaxing it with the learned potential PET-OMat"}, "defect_in_r²SCAN": {"supercell_vectors_Å": [[-5.009, -6.231, -5.396], [5.009, -6.231, 5.396], [-5.01, -6.231, 5.398]], "the_16_nearest_atoms_from_the_guest_by_charge_Å": {"+2": [["Ga", -0.56, -1.67, -0.98], ["Al", -0.56, 0.02, 1.98], ["Al", -0.56, 1.74, -1.0], ["Al", 2.41, 0.01, 0.0], ["N", -2.4, 0.02, 1.79], ["N", -2.4, 1.57, -0.9], ["Al", -3.03, 0.02, 0.0], ["N", -2.46, -1.53, -0.9], ["N", 0.14, 1.58, 2.64], ["N", 0.12, 3.09, 0.02], ["N", 0.1, -1.54, 2.69], ["N", 0.13, -3.11, 0.03], ["N", 0.1, 1.57, -2.71], ["N", 2.55, 1.58, -0.91], ["N", 0.14, -1.53, -2.73], ["N", 2.62, -1.56, -0.91]], "0": [["Al", 1.45, -0.57, -0.58], ["Al", -1.24, -0.58, 1.12], ["Al", -1.33, 0.87, -1.63], ["N", -0.67, 0.97, 2.02], ["N", 1.94, -0.64, 1.21], ["Al", 1.24, 0.93, 2.02], ["N", -0.69, 2.4, -0.67], ["N", 1.8, 0.95, -1.6], ["Al", 1.21, 2.48, -0.69], ["Ga", -1.35, -1.99, -1.58], ["N", -0.66, -2.15, 1.99], ["Al", -1.29, 2.49, 1.12], ["N", 1.81, -2.13, -1.55], ["Al", 1.25, -2.18, 2.03], ["N", 1.82, 2.49, 1.1], ["N", -3.15, -0.6, 1.1]], "-1": [["Al", 1.39, -0.8, -0.58], ["Al", -1.25, -0.71, 1.15], ["Al", -1.21, 0.6, -1.36], ["N", -0.6, 0.77, 2.15], ["N", -0.61, 2.27, -0.57], ["N", 1.97, -0.84, 1.24], ["N", 1.9, 0.75, -1.51], ["Al", 1.3, 0.73, 2.1], ["Al", 1.29, 2.28, -0.59], ["Al", -1.21, 2.29, 1.22], ["Ga", -1.18, -2.18, -1.44], ["N", -0.62, -2.31, 2.05], ["N", 1.9, 2.29, 1.2], ["N", -0.62, 0.71, -3.22], ["N", 1.95, -2.38, -1.48], ["Al", 1.3, -2.37, 2.1]], "-2, not settled": [["Al", 1.35, -0.88, -0.62], ["Al", -1.2, 0.53, -1.26], ["Al", -1.29, -0.71, 1.12], ["N", -0.58, 0.74, 2.17], ["N", -0.58, 2.25, -0.56], ["N", 1.98, -0.87, 1.22], ["N", 1.95, 0.71, -1.5], ["Al", 1.32, 0.68, 2.1], ["Al", 1.31, 2.23, -0.57], ["Ga", -1.04, -2.17, -1.39], ["Al", -1.19, 2.25, 1.22], ["N", -0.61, -2.33, 2.06], ["N", 1.92, 2.25, 1.21], ["N", -0.6, 0.68, -3.19], ["Al", 1.3, -2.38, 2.09], ["N", 2.04, -2.46, -1.5]]}}}, "notes": {"on all the methods": ["Charges from +2 to −4 were calculated, in a supercell of 64 atoms whose images lie 9.6 Å apart. There, at one mean-value k-point, away from Γ, VASP relaxed 194 defect structures with PBEsol, and then, with r²SCAN, the best at each charge that the defect held. A relaxation stops, often at its first step in the second functional, once it is predicted to gain under 4 meV more in the first or 8 meV in the second (16 after its first step), and that gain is counted. One that runs out of steps may have up to 50 meV left. The size correction (after Kumagai and Oba) uses a static permittivity of 8.0 to 9.3 by axis. Of the structures in PBEsol, 64 began from random distortions on the reported site, at charges of +2, +1, 0, −1, −2 and −3. Where PBEsol left other forms near the best there, the lowest few were relaxed in r²SCAN too. Last, nine in PBEsol began from the best structure of a nearby charge. That stage found no clearly lower state that is counted. Since the first supercell's size can decide between close structures, three more of them, at charges of +2, 0 and −2, were relaxed in r²SCAN in a larger one too. No clearly lower state came of that. Each of three sites of N had its own search through the charges. The numbers here are for the site N6, on which the defect costs least in r²SCAN, to within 0.05 eV, at a charge of 0. Of the six sites that N has, only three were calculated.", "The levels on the other sites are only for information, and are from r²SCAN's energies in the first supercell, counted from HSE06's valence-band top. On N3 it costs 0.10 eV more in mid-gap, and has (+2/0) at 2.91 eV; (0/−1) at 4.53 eV. On N5 it costs 0.36 eV more in mid-gap, and has (+2/0) at 3.13 eV; (0/−1) at 4.65 eV.", "Only the nearest neighbours are listed, so longer bonds may be left out.", "An element's sites are numbered in the order in which the structure lists them.", "Every value leaves out spin–orbit coupling, which in r²SCAN hardly changes the host's gap.", "The host was relaxed with its symmetry kept. On a coarser k-mesh that both codes took, VASP's gap with the supercell's PAW files differs from our DFT code's in HSE06 by −0.008 eV (−0.2%), and in DD-RSH-CAM by −0.045 eV (−0.7%). The conduction-band bottom is set by our DFT code's gap, so depths below it from VASP's cells would change by as much against VASP's own.", "DD-RSH-CAM's share of exact exchange comes from the electronic permittivity in r²SCAN, and wasn't made self-consistent. Fitted to the screening in the random-phase approximation on r²SCAN's bands, its inverse range is 1.44 Å⁻¹.", "The search can still miss a lower structure. In 91 settled defects of a random sample, twelve further random starting structures at each charge that they held lowered the least energy at some Fermi level by over 0.1 eV in 11, in r²SCAN's first supercell. The median of those falls was 0.4 eV (17% of the gap), and the largest 1.9 eV. Counting unstable charges too, 27 of 424 states fell by over 0.1 eV. This record's values include no such further random structures.", "To scale any error here, 0.1 eV is 1.9% of this crystal's gap in HSE06. The tests and other runs of ours that the methods' notes cite mostly used earlier builds of the programs."], "on r²SCAN": ["Aligned by the mean electrostatic potential, HSE06's valence-band top lies 0.63 eV below r²SCAN's, and its conduction-band bottom 0.11 eV above r²SCAN's, whose gap is 4.48 eV with the supercell's settings. Unless it is said below, a deep level stays put while those edges move, so its depth changes by that edge's shift.", "With r²SCAN, VASP also relaxed the states that are stable or nearly so in a larger supercell, of 128 atoms whose images lie 11.8 Å apart, and corrected them likewise. That changed their energies by +0.13 eV at +2, +0.07 eV at +1, +0.06 eV at 0, +0.02 eV at −1 and +0.09 eV at −2. The results include those changes, while the structures and the relaxation that follows a capture are the first cell's. Any other charge takes the change of the nearest one that was repeated. Counting from the valence-band top, the first cell alone gave (+2/0) at 2.98 eV; (0/−1) at 4.51 eV; (−1/−2) at 5.12 eV. A still larger cell might move the formation energy by up to as much again, either way.", "The level (+2/0) takes more than one electron at once, but there the charge +1 lies 0.05 eV higher, so near that a negative U isn't shown.", "At a charge of +2, it has 1 Ga at 2.02 Å and 3 Al at 2.05 to 2.41 Å, where N had 3 Al at 1.89 Å and 1 Ga at 1.94 Å. At a charge of 0, it has 2 Al at 1.66 to 1.77 Å, where N had 3 Al at 1.89 Å and 1 Ga at 1.94 Å (of which 1 Ga is now 2.88 Å away and 1 Al is now 2.28 Å away), and lies 1.1 Å off the site. At a charge of −1, with one unpaired electron and 59% of the atoms' spin on three Al and three N, it has 3 Al at 1.71 to 1.92 Å, where N had 3 Al at 1.89 Å and 1 Ga at 1.94 Å (of which 1 Ga is now 2.87 Å away), and lies 1.1 Å off the site. At a charge of −2, it has 3 Al at 1.73 to 1.85 Å, where N had 3 Al at 1.89 Å and 1 Ga at 1.94 Å (of which 1 Ga is now 2.78 Å away), and lies 1.1 Å off the site.", "These energies put the crystal 2 meV per atom above its competing phases of other formulas, which is within the functional's error, so it is taken as level with them, which narrows the chemical potentials' range or fixes them.", "Of that relaxation, 0.24 eV is the correction for the cell's size, mostly for the ions' polarisation beyond it. The motion and its forces are only those within the cell. By the forces that set off that motion, the phonons' mean energy is 81 meV, and so the Huang–Rhys factor is 13. That makes the band 0.69 eV wide at half its height in the cold, and 0.72 eV at 300 K. The two states' parabolas cross 0.77 eV up, which is the classical barrier to capture without light. Any error in HSE06's gap passes into these energies. That isn't among the levels above, since the state at a charge of +1 misses being stable by 0.05 eV where it comes nearest. In that state, with one unpaired electron and 39% of the atoms' spin on one Ga, it has 2 Al at 1.81 Å, where N had 3 Al at 1.89 Å and 1 Ga at 1.94 Å (of which 1 Ga is now 2.57 Å away and 1 Al is now 2.20 Å away), and lies 0.6 Å off the site. Stiff modes rule the phonons' mean energy, so the Huang–Rhys factor is a lower bound. In our tests of an earlier version of this method in GaN, emission peaks were 0.15 to 0.9 eV too low, or 4 to 26% of its gap.", "The spin isn't settled, since in the first supercell, with two unpaired electrons the charge of −2 lies only about 0.03 eV higher than with none. That near the conduction-band bottom, and at so high a charge, (−1/−2) may not lie in the gap at all, given the error of the correction for the cell's size.", "With the Fermi level at the valence-band top, the formation energy is 26.27 eV at a charge of −4. By these runs that charge is never stable, and in a larger cell the defect may not keep it.", "H₂ and N₂ are taken as no richer than at 1000 K and 1 bar, and all else is at 0 K. With the Fermi level less than 0.47 eV above the valence-band top its energy is below zero, so it would form until it had pushed the Fermi level back.", "At a charge of −3, where it isn't stable, the last carriers may be the band's own, which only so small a cell holds near the defect. The size correction reaches 2.2 eV in the first supercell, so the energy at a charge of −3 is less sure. The level (−1/−2) lies inside r²SCAN's own conduction band, and would leave the gap if it moved with that edge to HSE06's. HSE06 often makes so wide a gap too narrow, by a few tenths of an eV or, in the widest, by over 2 eV, so levels may lie further from one edge or both than is given, and one just inside the true gap may be missed. The edges' error also passes into the formation energies of charged states, and of those with a shallow or localised carrier.", "The chemical potentials rest on energies at 0 K in r²SCAN, by our DFT code, of the elements, the host and any competing phases, each relaxed within its symmetry and searched for lower magnetic states in small cells. Those phases were picked from lists of known and predicted crystals by earlier calculations and learned potentials' estimates, so one may have been missed. Unmeasured cells that seem to be only the host with a little of the guest weren't counted."], "on HSE06": ["Our DFT code then relaxed the perfect cell and eight of the defect's structures in HSE06, on the same lattice. The perfect cell's atoms moved by up to 0.01 Å, which gained 0.01 eV, and the defect's structures were given the same moves beforehand. The valence-band top and the gap of 5.23 eV are HSE06's by our DFT code for the crystal's own cell, whose atoms were relaxed likewise, but on a k-mesh and with its symmetry kept. That hardly changed the gap.", "At each structure's end our DFT code searched for a lower electronic state, with the net spin free. The atoms were held in that search, so it can miss a state that is lower only once they have moved. For the states that count it found none more than 0.03 eV lower.", "With r²SCAN, VASP also relaxed the states that are stable or nearly so in a larger supercell, of 128 atoms whose images lie 11.8 Å apart, and corrected them likewise. That changed their energies by +0.13 eV at +2, +0.07 eV at +1, +0.06 eV at 0, +0.02 eV at −1 and +0.09 eV at −2. HSE06 wasn't run in that cell, and its energies at those charges are given the same changes. Any other charge takes the change of the nearest one that was repeated.", "As the Fermi level rises through the gap, the defect's charge goes from +2 to 0, then −1, then −2. (+2/0) lies 2.92 eV above the valence-band top and 2.31 eV below the conduction-band bottom. It takes more than one electron at once (negative U), and there the charge +1 lies 0.13 eV higher. (0/−1) lies 4.48 eV above the valence-band top and 0.75 eV below the conduction-band bottom. (−1/−2) lies 5.04 eV above the valence-band top and 0.19 eV below the conduction-band bottom.", "Counting from the valence-band top, the study from r²SCAN's energies, in the same gap, has (+2/0) at 2.94 eV; (0/−1) at 4.47 eV; (−1/−2) at 5.19 eV.", "At a charge of +2, it has 1 Ga at 2.04 Å and 3 Al at 2.04 to 2.40 Å, where N had 3 Al at 1.89 Å and 1 Ga at 1.93 Å. At a charge of 0, it has 2 Al at 1.67 to 1.77 Å, where N had 3 Al at 1.89 Å and 1 Ga at 1.93 Å (of which 1 Ga is now 2.88 Å away and 1 Al is now 2.30 Å away), and lies 1.1 Å off the site. At a charge of −1, with one unpaired electron and 51% of the atoms' spin on three Al and one Ga, it has 3 Al at 1.72 to 1.95 Å, where N had 3 Al at 1.89 Å and 1 Ga at 1.93 Å (of which 1 Ga is now 2.92 Å away), and lies 1.2 Å off the site. At a charge of −2, it has 3 Al at 1.75 to 1.87 Å, where N had 3 Al at 1.89 Å and 1 Ga at 1.93 Å (of which 1 Ga is now 2.85 Å away), and lies 1.2 Å off the site.", "The defect's own relaxation in HSE06 gained 0.01 eV at +2, 0.01 eV at +1, 0.01 eV at 0, 0.01 eV at −1, 0.01 eV at −2, 0.01 eV at −3 and 0.03 eV at −4.", "The following capture's numbers are only for information, and aren't settled, since one of its two states isn't counted as stable. At a charge of 0 the defect can capture a hole from the valence-band top, which frees 2.78 eV. The atoms then move, by 2.1 amu^½ Å in mass-weighted distance, and give 1.15 eV to phonons, so the emission peaks at 1.63 eV. Of that relaxation, 0.24 eV is the correction for the cell's size, mostly for the ions' polarisation beyond it. The motion and its forces are only those within the cell. By the forces that set off that motion, the phonons' mean energy is 79 meV, and so the Huang–Rhys factor is 15. That makes the band 0.71 eV wide at half its height in the cold, and 0.74 eV at 300 K. The two states' parabolas cross 0.58 eV up, which is the classical barrier to capture without light. Any error in HSE06's gap passes into these energies. This capture is at the level (+1/0), 2.78 eV above the valence-band top and 2.45 eV below the conduction-band bottom. That isn't among the levels above, since the state at a charge of +1 misses being stable by 0.13 eV where it comes nearest.", "That near the conduction-band bottom, and at so high a charge, (−1/−2) may not lie in the gap at all, given the error of the correction for the cell's size.", "HSE06 often makes so wide a gap too narrow, by a few tenths of an eV or, in the widest, by over 2 eV, so levels may lie further from one edge or both than is given, and one just inside the true gap may be missed."], "on DD-RSH-CAM": ["Our DFT code then relaxed the perfect cell and eight of the defect's structures in DD-RSH-CAM, on the same lattice. The perfect cell's atoms moved by up to 0.01 Å, which gained 0.00 eV, and the defect's structures were given the same moves beforehand. The valence-band top and the gap of 5.99 eV are DD-RSH-CAM's by our DFT code for the crystal's own cell, whose atoms were relaxed likewise, but on a k-mesh and with its symmetry kept. That hardly changed the gap. DD-RSH-CAM's share of exact exchange falls from 100% at short range to 23% at long range, which is the inverse of the crystal's electronic permittivity, and is half way between at 0.3 Å.", "At each structure's end our DFT code searched for a lower electronic state, with the net spin free. The atoms were held in that search, so it can miss a state that is lower only once they have moved. For the states that count it found none more than 0.03 eV lower.", "With r²SCAN, VASP also relaxed the states that are stable or nearly so in a larger supercell, of 128 atoms whose images lie 11.8 Å apart, and corrected them likewise. That changed their energies by +0.13 eV at +2, +0.07 eV at +1, +0.06 eV at 0, +0.02 eV at −1 and +0.09 eV at −2. DD-RSH-CAM wasn't run in that cell, and its energies at those charges are given the same changes. Any other charge takes the change of the nearest one that was repeated.", "As the Fermi level rises through the gap, the defect's charge goes from +2 to 0, then −1, then −2. (+2/0) lies 3.55 eV above the valence-band top and 2.44 eV below the conduction-band bottom. It takes more than one electron at once (negative U), and there the charge +1 lies 0.13 eV higher. (0/−1) lies 5.11 eV above the valence-band top and 0.88 eV below the conduction-band bottom. (−1/−2) lies 5.66 eV above the valence-band top and 0.33 eV below the conduction-band bottom.", "Counting from the valence-band top, the study from r²SCAN's energies, in HSE06's gap of 5.2 eV, has (+2/0) at 2.94 eV; (0/−1) at 4.47 eV; (−1/−2) at 5.19 eV. That puts (+2/0) 2.29 eV, (0/−1) 0.76 eV and (−1/−2) 0.04 eV below HSE06's conduction-band bottom.", "At a charge of +2, it has 1 Ga at 2.05 Å and 3 Al at 2.05 to 2.44 Å, where N had 3 Al at 1.89 Å and 1 Ga at 1.93 Å. At a charge of −1, with one unpaired electron and 50% of the atoms' spin on three Al and one Ga, it has 3 Al at 1.71 to 1.96 Å, where N had 3 Al at 1.89 Å and 1 Ga at 1.93 Å (of which 1 Ga is now 2.92 Å away), and lies 1.2 Å off the site. At a charge of −2, it has 3 Al at 1.73 to 1.88 Å, where N had 3 Al at 1.89 Å and 1 Ga at 1.93 Å (of which 1 Ga is now 2.85 Å away), and lies 1.2 Å off the site.", "The defect's own relaxation in DD-RSH-CAM gained 0.02 eV at +2, 0.01 eV at +1, 0.02 eV at 0, 0.02 eV at −1, 0.02 eV at −2, 0.03 eV at −3 and 0.05 eV at −4.", "The following capture's numbers are only for information, and aren't settled, since one of its two states isn't counted as stable. At a charge of 0 the defect can capture a hole from the valence-band top, which frees 3.42 eV. The atoms then move, by 2.2 amu^½ Å in mass-weighted distance, and give 1.20 eV to phonons, so the emission peaks at 2.22 eV. Of that relaxation, 0.24 eV is the correction for the cell's size, mostly for the ions' polarisation beyond it. The motion and its forces are only those within the cell. By the forces that set off that motion, the phonons' mean energy is 82 meV, and so the Huang–Rhys factor is 15. That makes the band 0.74 eV wide at half its height in the cold, and 0.77 eV at 300 K. The two states' parabolas cross 1.0 eV up, which is the classical barrier to capture without light. Any error in DD-RSH-CAM's gap passes into these energies. This capture is at the level (+1/0), 3.42 eV above the valence-band top and 2.57 eV below the conduction-band bottom. That isn't among the levels above, since the state at a charge of +1 misses being stable by 0.13 eV where it comes nearest. In that state, with one unpaired electron and 42% of the atoms' spin on one Ga and one Al, it has 2 Al at 1.80 to 1.83 Å, where N had 3 Al at 1.89 Å and 1 Ga at 1.93 Å (of which 1 Ga is now 2.58 Å away and 1 Al is now 2.23 Å away), and lies 0.6 Å off the site."]}, "run_times": ["HSE06 single point, with a search for lower states, in our DFT code, 2 runs (64 atoms): 145 to 167 s each on 8 vCPUs (Intel Xeon).", "HSE06 relaxation, with a search for lower states, in our DFT code, 9 runs (64 atoms): 83 to 744 s each on 8 vCPUs (AMD EPYC, Intel Xeon).", "HSE06 band edges of the host in our DFT code (16 atoms): 16 s on 16 vCPUs (AMD EPYC).", "HSE06 relaxation of the host's own cell in our DFT code (16 atoms): 155 s on 8 vCPUs (Intel Xeon).", "HSE06 band edges of the host in our DFT code (16 atoms): 84 s on 8 vCPUs (Intel Xeon).", "DD-RSH-CAM single point, with a search for lower states, in our DFT code, 2 runs (64 atoms): 205 to 351 s each on 8 vCPUs (Intel Xeon).", "DD-RSH-CAM relaxation, with a search for lower states, in our DFT code, 9 runs (64 atoms): 110 to 1,653 s each on 8 vCPUs (AMD EPYC, Intel Xeon).", "DD-RSH-CAM band edges of the host in our DFT code (16 atoms): 28 s on 16 vCPUs (AMD EPYC).", "DD-RSH-CAM relaxation of the host's own cell in our DFT code (16 atoms): 94 s on 8 vCPUs (AMD EPYC).", "DD-RSH-CAM band edges of the host in our DFT code (16 atoms): 79 s on 8 vCPUs (AMD EPYC).", "HSE06 single point of a reference in our DFT code, 2 runs (2 atoms): 5 to 8 s each on 8 vCPUs (AMD EPYC).", "r²SCAN single point, with a search for lower states, in our DFT code, 5 runs (64 atoms): 34 to 143 s each on 8 vCPUs (AMD EPYC, Intel Xeon).", "r²SCAN single point of a reference in our DFT code, 2 runs (2 atoms): 3 to 4 s each on 8 vCPUs (AMD EPYC).", "G₀W₀ of the host in our DFT code (16 atoms): 24 s on 16 vCPUs (AMD EPYC).", "G₀W₀ of a doped supercell in our DFT code, 3 runs (64 atoms): 115 to 141 s each on 16 vCPUs (Intel Xeon)."]}